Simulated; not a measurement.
{"formula": "C18H18S4", "space_group": "P2_1/c", "property": "Bader charges", "method": {"name": "r²SCAN+rVV10, with Bader's analysis of the density", "program": "our DFT code", "known_error": "In our tests on over 100 crystals, our DFT code's and VASP's mean charges of an element differed by 0.01 e in the median, and by about 0.3 e at most, in perchlorates, where our DFT code's match a calculation with all the electrons."}, "notes": ["Sites are numbered by element in the order of the structure's list, and are given only where an element's atoms differ by 0.05 e or more.", "A Bader charge is not an oxidation state: in a salt it's usually smaller, and in an alloy it also counts how the atoms share the space.", "Our own script averages the atoms' charges, and gives any maximum of the density on a bond between two like atoms of a non-metal or metalloid to those atoms.", "The remaining notes are on the crystal's structure and ground state.", "In a crystal of molecules, the gap in r²SCAN+rVV10 was typically 35 to 45% narrower than by G₀W₀ in our tests."], "structure": {"cell": {"a": 10.987, "b": 7.035, "c": 12.527, "beta": 123.9}, "sites": [["C", "4e", 0.0108, 0.0482, 0.3517], ["C", "4e", 0.0486, 0.5521, 0.0638], ["C", "4e", 0.2387, 0.1469, 0.3257], ["C", "4e", 0.3244, 0.6559, 0.5173], ["C", "4e", 0.3696, 0.6986, 0.436], ["C", "4e", 0.3891, 0.2163, 0.3803], ["C", "4e", 0.4224, 0.6767, 0.6496], ["C", "4e", 0.4358, 0.2397, 0.7994], ["C", "4e", 0.4892, 0.2374, 0.5135], ["H", "4e", 0.0317, 0.5972, 0.8349], ["H", "4e", 0.0652, 0.6991, 0.0459], ["H", "4e", 0.0648, 0.6138, 0.2418], ["H", "4e", 0.1572, 0.4857, 0.1193], ["H", "4e", 0.2139, 0.6053, 0.4785], ["H", "4e", 0.2946, 0.6845, 0.3327], ["H", "4e", 0.3586, 0.2562, 0.6965], ["H", "4e", 0.3866, 0.6407, 0.7121], ["H", "4e", 0.457, 0.1985, 0.578], ["S", "4e", 0.1343, 0.0528, 0.1802], ["S", "4e", 0.1817, 0.1765, 0.4285]], "relaxed_in": "r²SCAN+rVV10", "starting_structure": "a measured one from the Crystallography Open Database"}, "values": {"mean_charges_e": {"C": -0.09, "H": 0.05, "S": 0.15}, "charges_of_unlike_sites_e": {"C1": -0.1, "C2": 0.02, "C3": -0.54, "C4": -0.04, "C5": -0.02, "C6": 0.0, "C7": -0.03, "C8": -0.04, "C9": -0.03, "H1": 0.07, "H2": 0.03, "H3": 0.06, "H4": 0.02, "H5": 0.07, "H6": 0.05, "H7": 0.08, "H8": 0.06, "H9": 0.06, "S1": 0.12, "S2": 0.18}, "mean_basin_volumes_Å3": {"C": 10.5, "H": 6.1, "S": 26.0}}, "ground_state": {"method": "r²SCAN+rVV10", "program": "our DFT code", "energy_above_hull_meV_per_atom": 139, "magnetic_order": "none"}, "run_times": {"this_property": ["Our DFT code, r²SCAN+rVV10 single point with Bader charges (80 atoms, 54 k-points): 33 s on 16 vCPUs (AMD EPYC)."]}}